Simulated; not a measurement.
{"property": "core-level binding energies and their shifts (XPS)", "molecule": "imidazole", "molecule_name": "imidazole", "structure_from": "One conformer of a single free molecule, which r²SCAN+rVV10 in our DFT code relaxed from the learned potential OrbMol's. Some such vapours are largely dimers, and some of these compounds may never have been made.", "series": ["Core levels of aromatic rings, as free molecules, changing the ring"], "definition": "A binding energy is the energy that takes one electron out of that atom's core shell, with the other electrons relaxed and the nuclei held, as in the main line of an X-ray photoelectron spectrum (XPS). It counts from the vacuum level. A shift is this line less the other, so that a positive one is a higher binding energy. Its initial-state part is the change in the depth of the shell's Kohn–Sham level without a hole, and its final-state part is the rest, which is negative where the hole is better screened. Satellites, multiplets and vibrations are left out.", "method": "Plane-wave PAW DFT in VASP 6.6.1, in r²SCAN, HSE06, RPBE and PBEsol, all on that one structure, with a cutoff of 450 eV, real-space projectors, Gaussian smearing of 0.05 eV and a cube 15 Å wide, with the Coulomb kernel cut off. The PAW files are C, N_GW and H. Each energy is the difference of two self-consistent total energies, with and without the hole (ΔSCF). The hole is spherical and has no spin, and the rest of the core is frozen. The runs have no spin. The electron leaves the molecule. With a hole the bands' fillings are held, with few or no empty bands, so VASP's warnings of too few bands and of their order are expected. The energy is minimised until a step gains under 3 meV, or for at most 40 steps (twice, if those still gain over 30), in PBEsol from the ground state's orbitals, and then in each other functional from the last one's. That aims at the state which grows out of the ground state, though where the hole pulls an empty level down, electrons can drift into it. Charges are Bader's, from critic2, and count the hole's own. They're only a rough guide to a shift, since a hole makes its atom's basin swell, and the border between two atoms of one element moves easily.", "scale": "The calculation gives only differences, so each functional is made to match one measured line of each element, which no shift depends on: C 1s at 290.84 eV in CH4 gas (as given by Wang and Chong, 2025); N 1s at 405.52 eV in NH3 gas (as given by Jana and Herbert, 2023).", "known_errors": "Our lab check was on free molecules. r²SCAN missed 90 measured shifts between two gases or two atoms of one by 0.14 eV on average, or 7% of their mean size (HSE06 by 0.16 eV, RPBE by 0.21 eV and PBEsol by 0.17 eV), and by 0.8 at most, and had the right sign in 86 of the 86 of 0.2 eV or more. That met our own marks. On the molecules by which we chose the PAW files, r²SCAN's shifts differed on average from those of all-electron PySCF, whose whole core relaxes, by 0.05 eV for C (1%; 10 molecules; 0.03 eV in the final-state part alone) and 0.04 eV for N (1%; 8 molecules; 0.02 eV in the final-state part alone). A line also depends on its structure: bonds 0.02 Å shorter moved one molecule's Hf 4f by 0.22 eV.", "second_code": "PySCF repeated the shifts on the same structures, also with a spherical hole that has no spin, but always in the line's own shell, and with the whole core relaxed. Its r²SCAN has all electrons, scalar relativity (X2C), and Dyall's triple-zeta basis, with its core functions on the hole's atom. That missed 84 of our check's measured shifts by 0.14 eV on average, or 7%, where VASP's r²SCAN missed them by 0.13. Its CCSD(T) correlates the valence of a Hartree–Fock state, in which our own script holds the hole as a fixed potential. It has no relativity, and def2-TZVP, which is uncontracted on the hole's atom. That missed 59 of our check's measured shifts by 0.07 eV on average, or 3%, where VASP's r²SCAN missed them by 0.10.", "lines": [{"line": "C 1s", "atom": "C1", "which_is": "C bonded to H, C and N", "atoms_like_it_with_itself": 1, "bond_lengths_ang": {"H": [1.08], "C": [1.37], "N": [1.37]}, "binding_energy_eV": {"r²SCAN": 290.84, "HSE06": 290.89, "RPBE": 290.75, "PBEsol": 290.93}, "shifts": [{"from": "free CH4's C bonded to 4 H", "eV": {"r²SCAN": 0.0, "HSE06": 0.05, "RPBE": -0.09, "PBEsol": 0.09}, "initial-state_part_in_r²SCAN_eV": 0.95, "final-state_part_in_r²SCAN_eV": -0.95}], "that_shift_in_PySCF": {"eV": {"r²SCAN": -0.02, "CCSD(T)": -0.01}}, "in_r²SCAN": {"bader_charge_without_and_with_the_hole_e": [0.48, -0.8]}}, {"line": "C 1s", "atom": "C2", "which_is": "C bonded to H, C and N", "atoms_like_it_with_itself": 1, "bond_lengths_ang": {"H": [1.08], "C": [1.37], "N": [1.37]}, "binding_energy_eV": {"r²SCAN": 291.27, "HSE06": 291.32, "RPBE": 291.18, "PBEsol": 291.37}, "shifts": [{"from": "free CH4's C bonded to 4 H", "eV": {"r²SCAN": 0.43, "HSE06": 0.48, "RPBE": 0.34, "PBEsol": 0.53}, "initial-state_part_in_r²SCAN_eV": 1.44, "final-state_part_in_r²SCAN_eV": -1.01}], "that_shift_in_PySCF": {"eV": {"r²SCAN": 0.41, "CCSD(T)": 0.45}}, "in_r²SCAN": {"bader_charge_without_and_with_the_hole_e": [0.3, -0.78]}}, {"line": "N 1s", "atom": "N3", "which_is": "N bonded to H and 2 C", "atoms_like_it_with_itself": 1, "bond_lengths_ang": {"H": [1.01], "C": [1.36, 1.37]}, "binding_energy_eV": {"r²SCAN": 406.74, "HSE06": 406.76, "RPBE": 406.63, "PBEsol": 406.8}, "shifts": [{"from": "free NH3's N bonded to 3 H", "eV": {"r²SCAN": 1.22, "HSE06": 1.24, "RPBE": 1.11, "PBEsol": 1.28}, "initial-state_part_in_r²SCAN_eV": 2.34, "final-state_part_in_r²SCAN_eV": -1.12}], "that_shift_in_PySCF": {"eV": {"r²SCAN": 1.22, "CCSD(T)": 1.2}}, "in_r²SCAN": {"bader_charge_without_and_with_the_hole_e": [-1.36, -1.23]}}, {"line": "C 1s", "atom": "C4", "which_is": "C bonded to H and 2 N", "atoms_like_it_with_itself": 1, "bond_lengths_ang": {"H": [1.08], "N": [1.31, 1.36]}, "binding_energy_eV": {"r²SCAN": 291.92, "HSE06": 292.0, "RPBE": 291.78, "PBEsol": 291.95}, "shifts": [{"from": "free CH4's C bonded to 4 H", "eV": {"r²SCAN": 1.08, "HSE06": 1.16, "RPBE": 0.94, "PBEsol": 1.11}, "initial-state_part_in_r²SCAN_eV": 2.06, "final-state_part_in_r²SCAN_eV": -0.98}], "that_shift_in_PySCF": {"eV": {"r²SCAN": 1.06, "CCSD(T)": 1.16}}, "in_r²SCAN": {"bader_charge_without_and_with_the_hole_e": [1.05, -0.22]}}, {"line": "N 1s", "atom": "N5", "which_is": "N bonded to 2 C", "atoms_like_it_with_itself": 1, "bond_lengths_ang": {"C": [1.31, 1.37]}, "binding_energy_eV": {"r²SCAN": 404.33, "HSE06": 404.38, "RPBE": 404.25, "PBEsol": 404.44}, "shifts": [{"from": "free NH3's N bonded to 3 H", "eV": {"r²SCAN": -1.19, "HSE06": -1.14, "RPBE": -1.27, "PBEsol": -1.08}, "initial-state_part_in_r²SCAN_eV": 0.07, "final-state_part_in_r²SCAN_eV": -1.26}], "that_shift_in_PySCF": {"eV": {"r²SCAN": -1.18, "CCSD(T)": -1.14}}, "in_r²SCAN": {"bader_charge_without_and_with_the_hole_e": [-1.24, -1.1]}}], "agreement_of_the_functionals": {"shifts_whose_sign_they_agree_on": 4, "shifts_whose_sign_they_disagree_on": 0, "other_shifts_within_0.1_eV_of_zero_in_one_or_more": 1, "their_mean_span": "0.19 eV, or 24% of the shifts' mean size"}, "structure": {"about": "In Å. The atoms with lines are numbered.", "atoms": ["C1 0.00 0.00 0.00", "C2 -1.02 0.91 -0.03", "N3 -2.17 0.16 -0.10", "C4 -1.80 -1.15 -0.10", "N5 -0.49 -1.28 -0.04", "H 1.06 0.19 0.05", "H -1.04 1.99 -0.02", "H -3.11 0.52 -0.13", "H -2.52 -1.95 -0.14"]}, "run_times": ["a molecule's ground state and core hole in PySCF, in r²SCAN, 5 runs (9 atoms): 73 to 94 s each on 16 vCPUs (AMD EPYC, Intel Xeon).", "a molecule's ground state and core hole in PySCF, in CCSD(T), 5 runs (9 atoms): 205 to 283 s each on 16 vCPUs (AMD EPYC, Intel Xeon)."]}